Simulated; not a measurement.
{"formula": "HgBeTe2", "space_group": "Pna2_1", "property": "infrared spectrum", "method": {"name": "r²SCAN+rVV10, from the harmonic vibrations at Γ and the Born charges, with the response to a field in r²SCAN", "program": "dft", "known_error": "In our tests of r²SCAN on 200 measured infrared and Raman lines of 41 crystals, half of the frequencies were within 1.6% and nine in ten within 7%, soft ones worst, but no intensity was compared with a measurement."}, "notes": ["By symmetry, the optical modes are 12A2, seen in Raman spectra alone; and 11A1 + 11B1 + 11B2, seen in both Raman and infrared spectra.", "Only a few kinds of bond are examined in naming a mode's motion, so it may also stretch others.", "The lines are at their harmonic, transverse frequencies. Stability away from Γ wasn't calculated. Intensities are areas, averaged over directions and for a mole of the formula as it's written. A relative one has the largest as 100, and is null where symmetry forbids the line. Brackets give the direction of the field that is absorbed. Only the main shares of the kinetic energy are given.", "The values leave out spin–orbit coupling.", "The remaining notes are on the crystal's structure and ground state.", "The gap in r²SCAN+rVV10 is typically 20 to 30% too narrow, by our tests.", "With spin–orbit coupling a gap in r²SCAN+rVV10 is usually too narrow, so it needn't be nearer the real one than the gap without."], "structure": {"cell": {"a": 7.326, "b": 8.576, "c": 7.052}, "sites": [["Hg", "4a", 0.0863, 0.1244, 0], ["Be", "4a", 0.0735, 0.6259, 0.0058], ["Te", "4a", 0.0599, 0.6013, 0.6588], ["Te", "4a", 0.1067, 0.1481, 0.6034]], "relaxed_in": "r²SCAN+rVV10", "starting_structure": "a calculated one from the Alexandria database"}, "values": {"infrared_active_lines": 33, "strongest_line_cm-1": 426, "its_intensity_km_per_mol": 210, "total_intensity_km_per_mol": 1031, "highest_polar_longitudinal_frequency_cm-1": 465, "lines": [{"frequency_cm-1": 28, "symmetry": "A2", "relative_intensity": null, "raman_active": true, "kinetic_energy": "Hg 71%, Te 29%"}, {"frequency_cm-1": 28, "symmetry": "A1 (∥ c)", "relative_intensity": 0, "raman_active": true, "kinetic_energy": "Hg 73%, Te 26%"}, {"frequency_cm-1": 29, "symmetry": "B1 (∥ a)", "relative_intensity": 0, "raman_active": true, "kinetic_energy": "Hg 66%, Te 33%"}, {"frequency_cm-1": 31, "symmetry": "A1 (∥ c)", "relative_intensity": 0, "raman_active": true, "kinetic_energy": "Hg 74%, Te 26%"}, {"frequency_cm-1": 40, "symmetry": "A2", "relative_intensity": null, "raman_active": true, "kinetic_energy": "Hg 75%, Te 25%"}, {"frequency_cm-1": 40, "symmetry": "B2 (∥ b)", "relative_intensity": 1, "raman_active": true, "kinetic_energy": "Hg 77%, Te 23%"}, {"frequency_cm-1": 47, "symmetry": "B1 (∥ a)", "relative_intensity": 0, "raman_active": true, "kinetic_energy": "Hg 69%, Te 30%"}, {"frequency_cm-1": 48, "symmetry": "A2", "relative_intensity": null, "raman_active": true, "kinetic_energy": "Hg 75%, Te 24%"}, {"frequency_cm-1": 48, "symmetry": "B2 (∥ b)", "relative_intensity": 0, "raman_active": true, "kinetic_energy": "Hg 79%, Te 20%"}, {"frequency_cm-1": 63, "symmetry": "B1 (∥ a)", "relative_intensity": 11, "raman_active": true, "kinetic_energy": "Te 56%, Hg 40%"}, {"frequency_cm-1": 70, "symmetry": "A1 (∥ c)", "relative_intensity": 9, "raman_active": true, "kinetic_energy": "Te 70%, Hg 25%"}, {"frequency_cm-1": 79, "symmetry": "B2 (∥ b)", "relative_intensity": 14, "raman_active": true, "kinetic_energy": "Te 55%, Hg 42%"}, {"frequency_cm-1": 81, "symmetry": "A1 (∥ c)", "relative_intensity": 6, "raman_active": true, "kinetic_energy": "Te 76%, Hg 20%"}, {"frequency_cm-1": 86, "symmetry": "A2", "relative_intensity": null, "raman_active": true, "kinetic_energy": "Te 93%"}, {"frequency_cm-1": 103, "symmetry": "A2", "relative_intensity": null, "raman_active": true, "kinetic_energy": "Te 76%, Hg 22%"}, {"frequency_cm-1": 104, "symmetry": "B1 (∥ a)", "relative_intensity": 0, "raman_active": true, "kinetic_energy": "Te 78%, Hg 20%"}, {"frequency_cm-1": 119, "symmetry": "A2", "relative_intensity": null, "raman_active": true, "kinetic_energy": "Te 89%"}, {"frequency_cm-1": 121, "symmetry": "B2 (∥ b)", "relative_intensity": 6, "raman_active": true, "kinetic_energy": "Te 86%"}, {"frequency_cm-1": 123, "symmetry": "A1 (∥ c)", "relative_intensity": 2, "raman_active": true, "kinetic_energy": "Te 83%, Hg 17%"}, {"frequency_cm-1": 124, "symmetry": "B1 (∥ a)", "relative_intensity": 0, "raman_active": true, "kinetic_energy": "Te 82%, Hg 18%"}, {"frequency_cm-1": 129, "symmetry": "A1 (∥ c)", "relative_intensity": 1, "raman_active": true, "kinetic_energy": "Te 79%, Hg 20%"}, {"frequency_cm-1": 130, "symmetry": "B2 (∥ b)", "relative_intensity": 6, "raman_active": true, "kinetic_energy": "Te 89%"}, {"frequency_cm-1": 131, "symmetry": "B1 (∥ a)", "relative_intensity": 4, "raman_active": true, "kinetic_energy": "Te 75%, Hg 24%"}, {"frequency_cm-1": 133, "symmetry": "A1 (∥ c)", "relative_intensity": 0, "raman_active": true, "kinetic_energy": "Te 88%"}, {"frequency_cm-1": 136, "symmetry": "A2", "relative_intensity": null, "raman_active": true, "kinetic_energy": "Te 87%"}, {"frequency_cm-1": 139, "symmetry": "B1 (∥ a)", "relative_intensity": 7, "raman_active": true, "kinetic_energy": "Te 87%"}, {"frequency_cm-1": 139, "symmetry": "B2 (∥ b)", "relative_intensity": 0, "raman_active": true, "kinetic_energy": "Te 85%"}, {"frequency_cm-1": 142, "symmetry": "A2", "relative_intensity": null, "raman_active": true, "kinetic_energy": "Te 82%, Hg 17%"}, {"frequency_cm-1": 142, "symmetry": "A1 (∥ c)", "relative_intensity": 10, "raman_active": true, "kinetic_energy": "Te 83%, Hg 16%"}, {"frequency_cm-1": 143, "symmetry": "A2", "relative_intensity": null, "raman_active": true, "kinetic_energy": "Te 84%, Hg 16%"}, {"frequency_cm-1": 143, "symmetry": "B2 (∥ b)", "relative_intensity": 0, "raman_active": true, "kinetic_energy": "Te 94%"}, {"frequency_cm-1": 150, "symmetry": "B2 (∥ b)", "relative_intensity": 0, "raman_active": true, "kinetic_energy": "Te 84%, Hg 15%"}, {"frequency_cm-1": 153, "symmetry": "B1 (∥ a)", "relative_intensity": 0, "raman_active": true, "kinetic_energy": "Te 92%"}, {"frequency_cm-1": 402, "symmetry": "B2 (∥ b)", "relative_intensity": 0, "raman_active": true, "kinetic_energy": "Be 96%", "motion": "stretches Be–Te"}, {"frequency_cm-1": 415, "symmetry": "B1 (∥ a)", "relative_intensity": 52, "raman_active": true, "kinetic_energy": "Be 94%", "motion": "stretches Be–Te"}, {"frequency_cm-1": 415, "symmetry": "A1 (∥ c)", "relative_intensity": 0, "raman_active": true, "kinetic_energy": "Be 97%", "motion": "stretches Be–Te"}, {"frequency_cm-1": 417, "symmetry": "A2", "relative_intensity": null, "raman_active": true, "kinetic_energy": "Be 96%", "motion": "stretches Be–Te"}, {"frequency_cm-1": 426, "symmetry": "A1 (∥ c)", "relative_intensity": 100, "raman_active": true, "kinetic_energy": "Be 94%", "motion": "stretches Be–Te"}, {"frequency_cm-1": 427, "symmetry": "A2", "relative_intensity": null, "raman_active": true, "kinetic_energy": "Be 95%", "motion": "stretches Be–Te"}, {"frequency_cm-1": 432, "symmetry": "A1 (∥ c)", "relative_intensity": 52, "raman_active": true, "kinetic_energy": "Be 95%", "motion": "stretches Be–Te"}, {"frequency_cm-1": 432, "symmetry": "B2 (∥ b)", "relative_intensity": 41, "raman_active": true, "kinetic_energy": "Be 98%", "motion": "stretches Be–Te"}, {"frequency_cm-1": 434, "symmetry": "B1 (∥ a)", "relative_intensity": 55, "raman_active": true, "kinetic_energy": "Be 96%", "motion": "stretches Be–Te"}, {"frequency_cm-1": 452, "symmetry": "A2", "relative_intensity": null, "raman_active": true, "kinetic_energy": "Be 98%", "motion": "stretches Be–Te"}, {"frequency_cm-1": 454, "symmetry": "B2 (∥ b)", "relative_intensity": 76, "raman_active": true, "kinetic_energy": "Be 97%", "motion": "stretches Be–Te"}, {"frequency_cm-1": 459, "symmetry": "B1 (∥ a)", "relative_intensity": 32, "raman_active": true, "kinetic_energy": "Be 98%", "motion": "stretches Be–Te"}]}, "ground_state": {"method": "r²SCAN+rVV10", "program": "dft", "energy_above_hull_meV_per_atom": 14, "magnetic_order": "none"}, "notes_on_the_results": {"notes": ["The Born charges, as means over directions and each element's atoms, are 2.55 for Hg, 1.49 for Be and −2.02 for Te."]}, "run_times": {"this_property": ["r²SCAN+rVV10 finite-difference Γ-point phonons with their ground state (16 atoms, 54 k-points): 3.9 min on 16 vCPUs (AMD EPYC).", "r²SCAN DFPT permittivity and Born charges with their ground state (16 atoms, 54 k-points, further k-points of its own for the field's response): 2.5 min on 16 vCPUs (AMD EPYC).", "Together these used 1.7 vCPU-hours."]}}